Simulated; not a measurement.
{"formula": "TiNb4V", "space_group": "P-1", "property": "magnetic moments under pressure", "method": {"name": "r²SCAN, from cells of slightly less and more volume with the shape and atoms relaxed, at 0 K", "program": "dft", "known_error": "In our tests of r²SCAN on three strongly magnetic metals, the net moment's fall with pressure was within 12% of the measured one in two of them, but three times too small in YFe₂, and in 29 crystals whose d ln m/d ln V was 1 or more, another meta-GGA found no magnetic order in half, and typically differed by a factor of two in the rest."}, "notes": ["The remaining notes are on the crystal's structure and ground state.", "r²SCAN can give a metal moments that are too large, or that the real one lacks, and can choose the wrong order."], "structure": {"cell": {"a": 3.283, "b": 5.34, "c": 6.603, "alpha": 69.31, "beta": 88.39, "gamma": 73.93}, "sites": [["Ti", "1a", 0, 0, 0], ["Nb", "2i", 0.3359, 0.3345, 0.1707], ["Nb", "2i", 0.3376, 0.3313, 0.6593], ["V", "1b", 0, 0, 0.5]], "relaxed_in": "r²SCAN", "starting_structure": "a calculated one from the Alexandria database"}, "values": {"log_moment_slope_with_log_volume": 7.03, "hydrostatic_bulk_modulus_GPa": 131}, "ground_state": {"method": "r²SCAN", "program": "dft", "energy_above_hull_meV_per_atom": 69, "magnetic_order": "antiferromagnetic"}, "notes_on_the_results": {"notes": ["With 2% less and more volume (steps of 0.02 in ln V), and the shape and atoms relaxed, in the same magnetic order, the pressure changes by +2.68 and −2.55 GPa, which is a bulk modulus of 131 GPa. Each 1% of volume changes a by 0.43%, b by 0.26% and c by 0.36%, and the angles too.", "The integral of the spin density's size, which is 0.55 μB per atom, changes by −15.03% when squeezed and by +13.10% when stretched, so d ln m/d ln V is 7.03."]}, "run_times": {"this_property": ["r²SCAN relaxation in a fixed cell, 9 runs (12 atoms, 441 k-points, spin-polarised): from 61 s to 3.0 min (both of those: 3 steps) on 16 vCPUs, summing to 16 min."]}}